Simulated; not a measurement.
{"property": "capture of carriers at a defect's level", "host": "β-Ga₂O₃", "formula": "Ga2O3", "space_group": "C2/m", "defect": "Li on a site of Ga next to S on a site of O", "symbol": "Li_Ga–S_O", "level": "(-1/-2)", "lies_on": "site 1 of Ga's 2 kinds (4 O at a mean 1.84 Å in the crystal) and site 1 of O's 3 kinds (3 Ga at a mean 1.91 Å in the crystal)", "series": ["Capture at the levels of Li_Ga–S_O in β-Ga₂O₃", "Capture at the (-1/-2) level of Li_Ga in β-Ga₂O₃, alone and with a neighbouring defect", "Capture at the (-1/-2) level of S_O in β-Ga₂O₃, alone and with a neighbouring defect"], "method": "Every value is calculated by DFT, and not measured, in our plane-wave PAW DFT code. Each is under its method's name: the screened hybrid HSE06; DD-r²SCAN, which is r²SCAN with a share of 1/ε∞ = 0.265 of unscreened exact exchange; the middle-range hybrid HISS; or plain r²SCAN, whose gap is too narrow. The cell has 170 sites, on r²SCAN's lattice, with one mean-value k-point and smooth cutoffs centred on 510 eV (HSE06 and HISS) and 540 eV (DD-r²SCAN and r²SCAN). Each charge's start came from a search of many sites, shapes and spins in r²SCAN and HSE06, on an earlier build. HSE06 relaxed those starts. To find two states that a downhill path joins, one charge's structure is then given the other charge and relaxed. Each method relaxed both states at those spins, and followed each along the line through the minima, with closed shells kept unpolarised. Lower electronic states were searched for at both minima's structures, and not at the other points. The points take a looser SCF tolerance than the default, which moved a test's energy by under 0.2 meV. Where the carrier leaves its orbital on the defect, the difference of the two curves is extended as a straight line. Levels have Kumagai and Oba's correction (Phys. Rev. B 89, 195205), and count from that method's own band edges. The ions beyond the cell are added, as a second vibration that a point charge displaces, to the relaxation energies, Huang–Rhys factors, light, barriers and cross-sections. Cross-sections follow Alkauskas, Yan and Van de Walle (Phys. Rev. B 90, 075202), on each method's anharmonic curves. All take HSE06's electron–phonon coupling with the bands within 26 meV of the edge, uncorrected for the cell's charge, and a point charge's Sommerfeld factor at HSE06's harmonic mean mass. That analysis is by our own code. There is no spin–orbit coupling, dispersion term, vibrational entropy or narrowing of the gap by vibrations.", "lab_check": {"result": "This kind missed most of the marks that were set before it was compared with measurements. Only its levels passed. The figures are HSE06's, mostly for Si, Ge and GaN, and no gate oxide or silicon nitride was checked.", "levels": "Passed in HSE06 and DD-r²SCAN, and missed in the other two. 55 of 57 were found, and missed by 0.13 eV on average (10% of the gap), and by up to 0.67. DD-r²SCAN's missed by 0.13, HISS's by 0.18 and r²SCAN's by 0.28. Differences within a host missed by 0.14 eV, which is 90% of their mean size, though those over 0.2 eV had the right sign in 93% of pairs. The only three in oxides (Ga₂O₃ and ZnO) were all about 0.4 eV too shallow (34 to 71% of their depth). HSE06's gaps of GaN and AlN are 8% too narrow, and the other hybrids' 5 to 16% too wide. Oxides' gaps may be further off.", "relaxation_energies": "Missed. 20 were too large by 0.17 eV on average (53% of the measured mean), as an offset and not a factor, and the other hybrids' were larger still. In GaN about 0.07 eV of that comes from how the measured ones are defined. Changes within a host were good to 28%, and those over 0.1 eV had the right sign in 96% of pairs. Ten phonon energies were 37% too low, largely as they leave out the ions beyond the cell.", "light": "Missed. All 16 energies were too low, by 0.45 eV on average (17%; DD-r²SCAN's missed by 12% and HISS's by 11%) and by up to 1.3 in ZnO, though changes over 0.2 eV within a host all had the right sign. Ten widths in GaN were within 11% on average, but their order was unreliable.", "cross_sections": "Missed badly. 30 of 44 got a value. The 16 that release under three times their relaxation energy were off by a median factor of 10, and by up to 10⁵. The other 14 were off by a median factor of about 6,000, and by up to 10¹⁰ or more, nearly all too low, as were all 7 at attractive centres.", "barriers": "Missed. The cross-sections' own had a value for only 11, which missed by 0.02 eV on average, or as much as their size. Of the 16 classical barriers on the curves, 8 were under 0.1 eV, and the rest were 0.12 to 2.3 eV. So a high barrier or a small cross-section here doesn't show that the real capture is slow."}, "known_error": "A random sample, of 69 levels of 25 defects, was repeated in HSE06 in a cell about twice as large, at one k-point. In gaps over 2 eV the levels moved by 0.3% of the gap on average, the relaxation energies by 1.5% of their mean and the barriers by 5% of theirs. In narrower gaps those were 1.3%, 7% and 27%, the last mostly in a few cases. Cross-sections typically moved under twofold, but at worst by over 10⁵ (in Ge). By the later, fuller set of those repeats, about one in nine distances between the minima, and one in seven Huang–Rhys factors, moved by 10% or more. Searching 26 crossings in all coordinates changed their barriers by about 20% of their mean, and lowered 5 by over 0.1 eV. In a small cell, VASP's HSE06 repeated 172 sums of the two relaxation energies to 0.3% of their mean in the wider gaps, and to 0.5% in the narrower. In one more it ended in another electronic state, and was 55% higher. A barrier that rests on an extended curve is rough. Searching 61 defects again, with three times the random moves, found a lower state at 7 of their 183 stable charges (4%).", "definitions": "Q is the mass-weighted distance along the straight line from the higher charge's minimum (x = 0) to the lower's (x = 1). A charge's relaxation energy is its energy at the other's structure above its own minimum. Its phonon energy is from the cell's curvature along Q about that minimum, and its Huang–Rhys factor counts the phonons in its relaxation. A barrier on the curves is the least classical energy at which the two states meet, with the carrier at its band's edge. Tunnelling or a crossing off the line can make a real activation energy far lower, and a repulsive centre's field adds to it. Marcus's is (released − λ)²/4λ, for the mean relaxation energy λ, where the two are within twofold. A capture is inverted if it releases more than the final charge's relaxation energy. Light's energies are vertical ones, between the level and that band's edge. They're given where they lie in the gap and both charges keep the carrier on the defect, and don't show that it glows. A width is at half height, for a Gaussian. It takes one vibration along the line for all those in the cell, and so is narrower than they would give wherever soft and stiff ones both take part. A cross-section is for direct capture by many phonons alone, into one final structure, and is the coefficient over √(3kT/m), with the density-of-states mass. It leaves out capture through excited or hydrogen-like states, other vibrations, Auger capture and light, so a real one can be far larger. The carrier is taken to be in its band, though many oxides trap holes by themselves. A host's atom between the sites, with an empty site beside it, has sometimes just swung aside by about 1 Å, with its bonds whole. A small v is a vacancy.", "notes_with_values_in_HSE06_unless_they_name_another_method": ["In this host HSE06 traps a hole with no defect, about 0.24 eV from its band's edge. So a defect binds one only by as much as its level is deeper than that.", "Some of these results are doubtful; see the notes after them."], "band_gap_eV": {"HSE06": 4.21, "DD-r²SCAN": 5.54, "HISS": 5.39, "r²SCAN": 3.02}, "level_above_valence_band_eV": {"HSE06": 2.52, "DD-r²SCAN": 3.26, "HISS": 3.17, "r²SCAN": 1.78}, "distance_between_the_minima_u½Å": {"HSE06": 2.86, "DD-r²SCAN": 2.72, "HISS": 2.67, "r²SCAN": 2.79}, "longest_move_of_an_atom_Å": {"HSE06": 0.32, "DD-r²SCAN": 0.3, "HISS": 0.3, "r²SCAN": 0.32}, "part_of_each_relaxation_energy_from_ions_beyond_the_cell_eV": 0.3, "states": [{"charge": -1, "net_spin_μB": 1, "structure_in_HSE06": "One S lies 0.35 Å from a 3-fold site of O, with 2 Ga at 2.30 Å, 1 Li at 2.36 Å and 4 O at 2.85 to 2.96 Å. One Li lies 0.81 Å from a 4-fold site of Ga, with 3 O at 1.82 to 1.83 Å and 1 S at 2.36 Å. Those two atoms are 2.36 Å apart.", "relaxation_energy_eV": {"HSE06": 1.08, "DD-r²SCAN": 1.14, "HISS": 1.17, "r²SCAN": 0.91}, "phonon_energy_meV": {"HSE06": 29, "DD-r²SCAN": 32, "HISS": 33, "r²SCAN": 27}, "Huang_Rhys_factor": {"HSE06": 30.0, "DD-r²SCAN": 30.0, "HISS": 31.0, "r²SCAN": 26.0}}, {"charge": -2, "net_spin_μB": 0, "structure_in_HSE06": "One S lies 0.43 Å from a 3-fold site of O, with 2 Ga at 2.24 Å, 1 Li at 2.28 Å and 2 O at 2.87 to 2.88 Å. One Li lies 0.48 Å from a 4-fold site of Ga, with 3 O at 1.82 to 1.88 Å and 1 S at 2.28 Å. Those two atoms are 2.28 Å apart.", "relaxation_energy_eV": {"HSE06": 1.13, "DD-r²SCAN": 1.16, "HISS": 1.18, "r²SCAN": 1.03}, "phonon_energy_meV": {"HSE06": 30, "DD-r²SCAN": 32, "HISS": 33, "r²SCAN": 29}, "Huang_Rhys_factor": {"HSE06": 31.0, "DD-r²SCAN": 31.0, "HISS": 31.0, "r²SCAN": 29.0}}], "electron_capture": {"reaction": "Li_Ga–S_O(-1) + e⁻ → Li_Ga–S_O(-2)", "centre": "repulsive", "energy_released_eV": {"HSE06": 1.69, "DD-r²SCAN": 2.29, "HISS": 2.22, "r²SCAN": 1.24}, "barrier_on_the_curves_eV": {"HSE06": 0.07, "r²SCAN": 0.01}, "Marcus's_barrier_eV": {"HSE06": 0.08, "DD-r²SCAN": 0.28, "HISS": 0.23, "r²SCAN": 0.02}, "emitted_light_eV": {"HSE06": 0.56, "DD-r²SCAN": 1.13, "HISS": 1.03, "r²SCAN": 0.21}, "its_width_at_0_K_eV": {"DD-r²SCAN": 0.52, "HISS": 0.53}, "absorbed_light_that_frees_the_carrier_eV": {"HSE06": 2.76, "DD-r²SCAN": 3.42, "HISS": 3.39, "r²SCAN": 2.15}, "doubts_on_the_cross_section": "With the coupling at Li_Ga–S_O(-1) instead, HSE06 gives 1.2e-21 cm².", "direct_multiphonon_cross_section_at_300_K_cm²": {"HSE06": 8.4e-18, "DD-r²SCAN": 3.7e-20, "HISS": 1.2e-19, "r²SCAN": 4.1e-17}, "its_range_among_the_hybrids_in_decades": 2.4, "in_HSE06": {"coupling_eV_per_u½Å": 0.014, "coupling_taken_at": "Li_Ga–S_O(-2)", "Sommerfeld_factor_at_300_K": 0.029, "coefficient_at_300_K_cm³_per_s": 1.9e-10, "cross_section_cm²": {"150 K": 1.8e-18, "450 K": 1.9e-17}, "its_activation_energy_near_300_K_eV": 0.05}}, "hole_capture": {"reaction": "Li_Ga–S_O(-2) + h⁺ → Li_Ga–S_O(-1)", "centre": "attractive", "energy_released_eV": {"HSE06": 2.52, "DD-r²SCAN": 3.26, "HISS": 3.17, "r²SCAN": 1.78}, "barrier_rests_on_an_extended_curve_in": "HSE06, DD-r²SCAN and HISS", "Marcus's_barrier_eV": {"HSE06": 0.46, "DD-r²SCAN": 0.97, "HISS": 0.85, "r²SCAN": 0.17}, "emitted_light_eV": {"HSE06": 1.44, "DD-r²SCAN": 2.12, "HISS": 2.0, "r²SCAN": 0.87}, "its_width_at_0_K_eV": {"HSE06": 0.48, "DD-r²SCAN": 0.51, "HISS": 0.53, "r²SCAN": 0.44}, "absorbed_light_that_frees_the_carrier_eV": {"HSE06": 3.65, "DD-r²SCAN": 4.41, "HISS": 4.36, "r²SCAN": 2.81}, "doubts_on_the_cross_section": "An attractive centre often captures much faster through its hydrogen-like states.", "direct_multiphonon_cross_section_at_300_K_cm²": {"HSE06": 6.7e-19, "DD-r²SCAN": 1.4e-23, "HISS": 4e-22, "r²SCAN": 1e-15}, "its_range_among_the_hybrids_in_decades": 4.7, "in_HSE06": {"coupling_eV_per_u½Å": 0.018, "coupling_taken_at": "Li_Ga–S_O(-1)", "Sommerfeld_factor_at_300_K": 56.0, "coefficient_at_300_K_cm³_per_s": 4.1e-12, "cross_section_cm²": {"150 K": 2.1e-19, "450 K": 3.2e-18}, "its_activation_energy_near_300_K_eV": 0.08}}, "agreement_between_methods": {"the_level_lies": {"in the gap's upper half": "HSE06, DD-r²SCAN, HISS and r²SCAN"}, "the_lower_barrier_on_the_curves_is": {"the electron's": "HSE06, DD-r²SCAN, HISS and r²SCAN"}, "the_electron's_capture_is": {"inverted": "HSE06, DD-r²SCAN, HISS and r²SCAN"}, "the_hole's_capture_is": {"inverted": "HSE06, DD-r²SCAN, HISS and r²SCAN"}, "range_of_λ_among_the_hybrids_as_percent_of_its_mean": 7}, "atoms_in_HSE06": {"orbital_that_takes_the_carrier": "By Löwdin's projections at x = 0.5 and one k-point, which can make like atoms differ, it has 68% on S1 (mostly p), 6% on O2 (mostly p) and 5% on O1 (mostly p), and 2% on the half of the atoms that is furthest from the defect.", "bonds_and_near_distances_that_change_most_Å_from_-1_to_-2": ["O5–Ga4 2.066 → 1.968", "O4–Ga3 2.067 → 1.976", "S1–Li1 2.360 → 2.279", "Ga1–S1 2.302 → 2.237", "Ga2–S1 2.304 → 2.240", "O3–Li1 1.830 → 1.882"], "columns": "atom | place at x = 0, in Å from the defect's middle | move to x = 1, in Å | moments at x = 0 and 1, in μB | Bader charges likewise", "nearest_atoms": ["S1 | -0.41 0.00 -1.10 | -0.27 0.00 -0.14 | 0.69 0.00 | -0.56 -1.07", "Li1 | 0.41 0.00 1.10 | -0.08 0.00 -0.31 | 0.01 0.00 | 0.88 0.88", "O1 | 1.24 -1.55 0.64 | 0.01 -0.03 0.07 | 0.06 0.00 | -1.35 -1.38", "O2 | 1.24 1.54 0.63 | 0.01 0.03 0.06 | 0.06 0.00 | -1.35 -1.38", "O3 | -1.28 -0.01 1.81 | 0.01 0.00 -0.02 | 0.00 0.00 | -1.37 -1.37", "Ga1 | 0.09 -1.62 -2.65 | -0.04 0.03 0.02 | 0.01 0.00 | 1.94 1.91", "Ga2 | 0.09 1.63 -2.66 | -0.03 -0.03 0.03 | 0.01 0.00 | 1.94 1.91", "O4 | -1.84 -1.54 -3.29 | -0.03 -0.06 -0.10 | 0.02 0.00 | -1.35 -1.35", "O5 | -1.85 1.53 -3.30 | -0.03 0.06 -0.10 | 0.02 0.00 | -1.35 -1.35", "Ga3 | -1.68 -3.05 -4.69 | -0.01 0.00 -0.03 | 0.00 0.00 | 2.05 2.04", "Ga4 | -1.69 3.04 -4.70 | 0.00 -0.01 -0.02 | 0.00 0.00 | 2.05 2.05"]}, "curves_in_HSE06": {"columns": "x | Q in u½Å | the cell's energy in eV above its own minimum, of Li_Ga–S_O(-1) | of Li_Ga–S_O(-2). Brackets mark a point that the curve leaves out, as one charge's electrons are changing their state there or before it, and a dash one that wasn't obtained.", "points": ["-1.67 | -4.77 | 2.613 | (5.656)", "-1.24 | -3.56 | 1.412 | 4.052", "-0.83 | -2.38 | 0.611 | 2.714", "-0.41 | -1.19 | 0.147 | 1.635", "0.00 | 0.00 | 0.000 | 0.830", "0.25 | 0.72 | 0.052 | 0.472", "0.50 | 1.43 | 0.203 | 0.213", "0.75 | 2.15 | 0.448 | 0.054", "1.00 | 2.86 | 0.779 | 0.000", "1.40 | 4.02 | 1.455 | 0.148", "1.81 | 5.18 | (2.254) | 0.614", "2.20 | 6.31 | – | 1.417", "2.60 | 7.45 | – | 2.623"]}, "host_crystal": {"primitive_cell_Å": ["0.0000 3.0398 0.0000", "-1.3888 0.0000 5.6410", "6.1283 -1.5199 0.0022"], "supercell_matrix": [[-2, -2, -1], [-4, 1, 0], [1, -1, -2]], "nearest_image_Å": 12.6, "means_over_directions_in_r²SCAN": {"optical_permittivity": 3.78, "static_permittivity": 11.0, "mean_longitudinal_optical_phonon_meV": 80}, "masses_of_one_band_and_valley_in_HSE06": {"electron": {"density_of_states": 0.27, "harmonic_mean": 0.27}, "hole": {"density_of_states": 3.7, "harmonic_mean": 3.6}}}, "notes_on_the_results": {"notes_with_values_in_HSE06_unless_they_name_another_method": ["Li_Ga–S_O(-1) is never the lowest charge (a negative U), by at least 0.01 eV: 0 and -2 are equal at 2.53 eV from the valence band's edge."]}, "run_times": ["HSE06 relaxation and search for lower electronic states in our DFT code, 3 runs (170 atoms): 22 to 29 s each on one H100.", "HSE06 in our DFT code: both charges' relaxations, the points of both curves, and the searches for lower electronic states (170 atoms): 194 s on one H100.", "HSE06 relaxation of the perfect supercell, and band edges in the primitive cell, in our DFT code (170 atoms): 19 s on one H200.", "HSE06 electron–phonon couplings with the band edges in our DFT code (170 atoms): 182 s on one H100.", "DD-r²SCAN in our DFT code: both charges' relaxations, the points of both curves, and the searches for lower electronic states (170 atoms): 265 s on one H100.", "DD-r²SCAN relaxation of the perfect supercell, and band edges in the primitive cell, in our DFT code (170 atoms): 17 s on one H200.", "HISS in our DFT code: both charges' relaxations, the points of both curves, and the searches for lower electronic states (170 atoms): 249 s on one H100.", "HISS relaxation of the perfect supercell, and band edges in the primitive cell, in our DFT code (170 atoms): 51 s on one H200.", "r²SCAN in our DFT code: both charges' relaxations, the points of both curves, and the searches for lower electronic states (170 atoms): 1,034 s on 32 vCPUs (AMD EPYC 9755).", "r²SCAN relaxation of the perfect supercell, and band edges in the primitive cell, in our DFT code (170 atoms): 20 s on 32 vCPUs (AMD EPYC)."]}